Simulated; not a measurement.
{"formula": "Li4MnV3O8", "space_group": "C2/m", "property": "Bader charges", "method": {"name": "r²SCAN+U (U = 1.7 eV on Mn and 1 eV on V), with Bader's analysis of the density", "program": "our DFT code", "known_error": "In our tests on over 100 crystals, our DFT code's and VASP's mean charges of an element differed by 0.01 e in the median, and by about 0.3 e at most, in perchlorates, where our DFT code's match a calculation with all the electrons."}, "notes": ["A Bader charge is not an oxidation state: in a salt it's usually smaller, and in an alloy it also counts how the atoms share the space.", "Our own script averages the atoms' charges, and gives any maximum of the density on a bond between two like atoms of a non-metal or metalloid to those atoms.", "The remaining notes are on the crystal's structure and ground state.", "In our tests on oxides, the gap in r²SCAN with a U missed measured ones by 0.5 eV on average, and was about as often too wide as too narrow.", "r²SCAN+U can choose the wrong magnetic order, or give one to a crystal that really has none."], "caution": "The crystal's structure or ground state is in some doubt; see the notes after the results.", "structure": {"cell": {"a": 10.381, "b": 5.78, "c": 5.832, "beta": 124.54}, "sites": [["Li", "2a", 0, 0, 0], ["Li", "2b", 0, 0.5, 0], ["Li", "4f", 0.25, 0.25, 0.5], ["Mn", "2c", 0, 0, 0.5], ["V", "2d", 0, 0.5, 0.5], ["V", "4e", 0.25, 0.25, 0], ["O", "4i", 0.2575, 0, 0.773], ["O", "4i", 0.2558, 0, 0.2433], ["O", "8j", 0.0062, 0.2439, 0.7369]], "relaxed_in": "r²SCAN+U (U = 1.7 eV on Mn and 1 eV on V)", "starting_structure": "a calculated one from the Materials Project"}, "values": {"mean_charges_e": {"Li": 0.9, "Mn": 1.77, "V": 1.89, "O": -1.38}, "mean_basin_volumes_Å3": {"Li": 2.9, "Mn": 7.6, "V": 7.7, "O": 12.7}}, "ground_state": {"method": "r²SCAN+U", "program": "our DFT code", "energy_above_hull_meV_per_atom": 33, "magnetic_order": "ferrimagnetic", "kind_of_order_is_decided_in_this_method": false}, "notes_on_the_results": {"notes": ["The remaining notes are on the crystal's structure and ground state.", "The magnetic order is undecided, since the lowest states are too close to rank with confidence.", "Against the structure on which the magnetic orders were first compared, the lowest one's relaxation shifts atoms by up to 0.06 Å."]}, "run_times": {"this_property": ["Our DFT code, r²SCAN+U single point with Bader charges (16 atoms, 320 k-points, spin-polarised): 81 s on 16 vCPUs (Intel Xeon)."]}}